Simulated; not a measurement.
{"formula": "Sb6O7(SO4)2", "space_group": "Ccc2", "property": "Mössbauer parameters", "of": {"nucleus": "121Sb"}, "method": {"name": "r²SCAN", "program": "dft", "known_error": "In our tests its isomer shifts missed 16 measured ones by 0.5 mm/s on average, and its quadrupole couplings missed 83 measured ones of various elements, three of them Sb's, by 10% in the median."}, "notes": ["The parameters are for atoms at rest. Velocities are for the γ ray of 37.13 keV. The coupling is eQVzz, for the ground level's tabulated quadrupole moment Q of −543 mb (Stone, IAEA, INDC(NDS)-0833, 2021). A site's number counts its element's sites in the structure's order.", "The isomer shift is against InSb, from the density at the nucleus by a straight line that is fitted to the measured shifts of 16 sites. In our tests that line put InSb itself at +0.47 mm/s, and not at zero. How well it ranks similar crystals hasn't been tested.", "Spin–orbit coupling is left out, which can move the gradients at and beside Sb. In our tests it moved some heavy elements' by next to nothing, and Bi's in Bi₂Se₃ by over half.", "The remaining notes are on the crystal's structure and ground state.", "The gap in r²SCAN is typically 20 to 30% too narrow, by our tests."], "values": {"sites": {"Sb1": {"isomer_shift_mm_per_s": -6.03, "quadrupole_coupling_mm_per_s": 15.58, "Vzz_1e21_V_per_m2": -35.5, "asymmetry": 0.47, "Vzz_axis": "at 43° to its shortest bond (to O)"}, "Sb2": {"isomer_shift_mm_per_s": -6.38, "quadrupole_coupling_mm_per_s": 13.97, "Vzz_1e21_V_per_m2": -31.9, "asymmetry": 0.2, "Vzz_axis": "at 43° to its shortest bond (to O)"}, "Sb3": {"isomer_shift_mm_per_s": -6.55, "quadrupole_coupling_mm_per_s": 14.95, "Vzz_1e21_V_per_m2": -34.1, "asymmetry": 0.2, "Vzz_axis": "at 44° to its shortest bond (to O)"}}, "mean_isomer_shift_mm_per_s": -6.32}, "structure": {"cell": {"a": 12.192, "b": 18.908, "c": 5.911}, "sites": [["Sb", "8d", 0.0905, 0.2084, 0], ["Sb", "8d", 0.1081, 0.0663, 0.366], ["Sb", "8d", 0.1901, 0.4343, 0.9782], ["O", "4a", 0, 0, 0.225], ["O", "8d", 0.0075, 0.1656, 0.2669], ["O", "8d", 0.0566, 0.2863, 0.5877], ["O", "8d", 0.077, 0.414, 0.5368], ["O", "8d", 0.1531, 0.1025, 0.046], ["O", "8d", 0.1906, 0.332, 0.3209], ["O", "8d", 0.2175, 0.3463, 0.7245], ["O", "8d", 0.24, 0.0012, 0.2562], ["S", "8d", 0.1328, 0.3458, 0.5343]], "relaxed_in": "r²SCAN", "starting_structure": "a measured one from the Crystallography Open Database"}, "ground_state": {"method": "r²SCAN", "program": "dft", "energy_above_hull_meV_per_atom": 0, "magnetic_order": "none"}, "notes_on_the_results": {"notes": ["By Löwdin's projections, Sb1's valence shell holds 1.77 s and 1.72 p electrons, of which the p orbital along the axis of Vzz holds 0.76 electrons, and the two across it 0.48 each on average; Sb2's valence shell holds 1.78 s and 1.79 p electrons, of which the p orbital along the axis of Vzz holds 0.76 electrons, and the two across it 0.51 each on average; Sb3's valence shell holds 1.79 s and 1.72 p electrons, of which the p orbital along the axis of Vzz holds 0.75 electrons, and the two across it 0.48 each on average. These counts move charge from anions to cations, so they compare only between sites with like neighbours, and to about 0.03 electron. In our tests such counts followed large changes of a gradient, but not always those of about 10%. In a few test crystals an s electron was worth about −19 mm/s of shift, and a p electron +1."]}, "run_times": {"this_property": ["r²SCAN single point with electric field gradients (46 atoms, 72 k-points): 44 s on 16 vCPUs (AMD EPYC).", "r²SCAN single point (46 atoms, 72 k-points): 52 s on 16 vCPUs (AMD EPYC).", "Together these used 26 vCPU-minutes."]}}